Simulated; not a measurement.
{"formula": "La3NiAl2O9", "space_group": "P-3m1", "property": "a calculation that gave no result", "of": {"calculation": "magnetocrystalline anisotropy", "settings": {"functional": "r2SCAN", "self-consistent": false}}, "method": {"name": "magnetocrystalline anisotropy, for the crystal as relaxed in r²SCAN+U (U = 2.4 eV on Ni)", "program": "dft"}, "notes": ["The remaining notes are on the crystal's structure and ground state.", "r²SCAN+U can choose the wrong magnetic order, or give one to a crystal that really has none."], "caution": "The crystal's structure or ground state is in some doubt; see the notes after the results.", "structure": {"cell": {"a": 5.375, "c": 6.609}, "sites": [["La", "1a", 0, 0, 0], ["La", "2d", "1/3", "2/3", 0.3409], ["Ni", "1b", 0, 0, 0.5], ["Al", "2d", "1/3", "2/3", 0.8415], ["O", "3e", 0.5, 0, 0], ["O", "6i", 0.1702, 0.8298, 0.6694]], "relaxed_in": "r²SCAN+U (U = 2.4 eV on Ni)", "starting_structure": "a calculated one from the Alexandria database"}, "ground_state": {"method": "r²SCAN+U", "program": "dft", "energy_above_hull_meV_per_atom": 43, "magnetic_order": "ferromagnetic", "kind_of_order_is_decided_in_this_method": false}, "notes_on_the_results": {"notes": ["The anisotropy is not settled, since the spins' response to spin–orbit coupling could not be solved.", "The remaining notes are on the crystal's structure and ground state.", "The magnetic order is undecided, since the lowest states are too close to rank with confidence.", "The Ni ions lie on a symmetry axis and, by a rough count from the net moment, may have their d level partly filled, and no run started from a Jahn–Teller distortion that alternates from ion to ion. So r²SCAN+U could have missed a gap that needs such a distortion, or an order of the orbitals or charges.", "The ground state's Fermi level lies about 0.3 eV below a gap of about 2.4 eV, with 1 hole between them for every 15 atoms.", "The crystal comes out as a metal with its U, which suits insulators: a U favours moments, and an order of charges or orbitals that would open a gap can be missed."]}, "run_times": {"this_calculation": ["r²SCAN single point with force-theorem magnetic anisotropy, stopped by an error (15 atoms, 288 k-points, spin-polarised): 43 s on 16 vCPUs (Intel Xeon)."]}}